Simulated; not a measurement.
{"formula": "MnHg", "space_group": "Pm-3m", "property": "magnetocrystalline anisotropy and orbital moments", "method": {"name": "r²SCAN with spin–orbit coupling, by second variation with a local stand-in for r²SCAN's exchange–correlation kernel in the spins' response", "program": "dft", "known_error": "We haven't tested its orbital moments against measurements."}, "notes": ["In the calculated order, spins are opposed in all of the Mn–Mn pairs at 3.32 Å and in none at 4.69 Å. The real crystal's pattern can be another.", "Orbital moments are means over a site's atoms, within atomic spheres, in second variation, and positive where parallel to the atom's spin.", "The finest k-mesh has 512 points, with 53 empty bands and a smearing of 0.1 eV.", "The remaining notes are on the crystal's structure and ground state.", "r²SCAN can give a metal moments that are too large, or that the real one lacks, and can choose the wrong order.", "r²SCAN's large moments on Mn made several metals' volumes over 5% too large in our tests."], "structure": {"cell": {"a": 3.317}, "sites": [["Mn", "1a", 0, 0, 0], ["Hg", "1b", 0.5, 0.5, 0.5]], "relaxed_in": "r²SCAN", "starting_structure": "a measured one from the Crystallography Open Database"}, "values": {"anisotropy_constant_MJ_per_m3": null, "orbital_moments_μB": {"spins along a": {"Mn": -0.024}}}, "ground_state": {"method": "r²SCAN", "program": "dft", "energy_above_hull_meV_per_atom": 41, "magnetic_order": "antiferromagnetic"}, "notes_on_the_results": {"notes": ["Spin–orbit coupling is added to the collinear state by second variation. In r²SCAN the spin moments within atomic spheres are Mn ±4.25 μB.", "The crystal and its order are cubic, so to second order in the coupling no direction is favoured. The fourth-order constant that is left isn't calculated. In a metal it is usually some hundredths of a MJ/m³, but can be much more where an atom has a large orbital moment."]}, "run_times": {"this_property": ["r²SCAN single point with force-theorem magnetic anisotropy (4 atoms, 8×8×8 k-mesh, spin-polarised): 12 s on 4 vCPUs (AMD EPYC)."]}}